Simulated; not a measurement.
{"formula": "W2C", "space_group": "P-31m", "property": "barrier to an atom's migration", "of": {"atom": "W", "mechanism": "vacancy", "path": "the easiest that leads in all three directions"}, "method": {"name": "r²SCAN in a supercell, on paths from nudged elastic bands in the learned potential PET-MAD", "program": "The DFT code, with UPET 0.3.1 and ASE 3.30 for the paths"}, "notes": ["The barrier is the least energy, above the lowest form of one isolated vacancy, at which the hops that were found join into one network in three directions. The energy to make the vacancy, its binding to other defects, and zero-point motion are left out.", "The supercell has 54 atoms and repeats every 9.1 Å, with the crystal's lattice held. The vacancy is neutral, since the crystal is a metal.", "The potential's own figures and the size corrections come from structures that the learned potential PET-MAD relaxed and DFT didn't. The potential was trained on r²SCAN.", "Each energy has its own size correction, for the strain between the defect and its periodic copies, which the potential finds in a cell of 324 atoms.", "The limiting hop is that of DFT's path, and needn't be the one that sets the potential's own barrier.", "The search follows a limited number of forms and hops, and can miss a lower path.", "Fixed settings of the search for hops, unless a run says otherwise: BFGS relaxes the defect's forms to 0.015 eV/Å or for 150 steps, whichever comes first. Each hop is first relaxed halfway along, in up to 5 of the roomiest ways past the atoms in between. Only hops that may bear on a barrier, and a few more, get a band, by one of those ways. Another way gets one only if its middle lies below that band's top, so a lower way can be missed. A band starts with 5 to 9 images between its ends, and has springs of 1 eV/Å² and the improved tangent. FIRE moves it to 0.3 eV/Å or for 25 steps, and then, with its top image climbing and looser limits for the others, to 0.04 eV/Å or for 80 steps. A band that passes a resting place is split there. A top image that hasn't settled is then moved on its own, by BFGS. A hop is given up if its ends relax to other places, if over 0.12 eV/Å is left on its top image, or if an atom jumps over 2.2 Å between images. In a larger cell BFGS relaxes each form and saddle to 0.01 eV/Å or for 110 steps, with a saddle kept from moving along its band. Any band still running 120 minutes into the search is stopped, and so is any relaxation at 180 minutes.", "Fixed settings of DFT's correction of a hop: it takes up to 10 quasi-Newton steps, which start from the potential's force constants and move no atom over 0.2 Å. They end once the next is predicted to change the energy by under 0.02 eV, or 0.06 after the last that is allowed, and that change is added. A saddle whose first forces reach 0.15 eV/Å (rms) is also tested by a step off it, if any step is left.", "The values leave out spin–orbit coupling."], "caution": "The crystal's structure or ground state is in some doubt; see the notes after the results.", "structure": {"cell": {"a": 5.226, "c": 4.744}, "sites": [["W", "6k", 0.3321, 0, 0.2476], ["C", "1a", 0, 0, 0], ["C", "2d", "1/3", "2/3", 0.5]], "relaxed_in": "r²SCAN", "starting_structure": "a calculated one from the Open Quantum Materials Database"}, "values": {"barrier_in_all_three_directions_eV": 3.18, "hops_calculated_in_DFT": [{"between": "two W sites", "length_Å": 2.92, "direction": "in the ac plane", "saddle_above_the_lowest_form_eV": 2.21}, {"between": "two W sites", "length_Å": 2.96, "direction": "in the ac plane", "saddle_above_the_lowest_form_eV": 2.75}, {"between": "two W sites", "length_Å": 2.93, "direction": "in the bc plane", "saddle_above_the_lowest_form_eV": 3.18}, {"between": "two W sites", "length_Å": 3.02, "direction": "along ⟨1 −1 0⟩", "saddle_above_the_lowest_form_eV": 3.26}], "neighbours_of_the_moving_atom": {"at_the_limiting_saddle": "6 C at 2.39 to 2.74 Å and 4 W at 2.64 to 2.71 Å", "nearest_other_atom_there": "W at 3.24 Å", "nearest_C_there_had_they_not_moved": "2.61 to 2.87 Å", "nearest_C_when_it_is_on_its_lattice_site": "3 at 2.11 Å"}, "size_correction_in_the_barrier_eV": 0.0, "by_the_learned_potential_alone": {"barrier_in_all_three_directions_eV": 2.64, "energies_along_the_limiting_hop_without_size_correction_eV": [0.0, 0.83, 2.13, 2.62, 2.14, 0.91, 0.03], "limiting_hop_bows_by_Å": 0.2}}, "ground_state": {"method": "r²SCAN", "program": "dft", "energy_above_hull_meV_per_atom": 127, "magnetic_order": "none"}, "notes_on_the_results": {"notes": ["On the potential's vacancy and saddle, r²SCAN found forces of 0.28 eV/Å (rms). Relaxing them in r²SCAN moved atoms by up to 0.06 Å. That took 1 step for the vacancy and 1 step for the saddle.", "Of 10 candidate hops, the potential has a finished band for 5. With no correction for the cell's size, it has the limiting hop's top at 2.62 eV. The lowest hop that this calculation left to the potential is one of 3.01 Å along ⟨1 −1 0⟩, with its top at 3.41 eV.", "The easiest path, which crosses the crystal along c, takes 2.75 eV, by a calculation that rests partly on structures which only the potential relaxed.", "In the supercell the potential has 2.62 eV for the saddle that limits its own easiest path, and on the same structures, with no atom moved, a second potential, PET-OMat, has 2.72 eV.", "The remaining notes are on the crystal's structure and ground state.", "Another structure of this formula, one from the Materials Project in space group Pbcn, lies 16 meV per atom below the crystal."]}, "run_times": {"this_property": ["The learned potential PET-MAD, relaxations and nudged elastic bands for a vacancy's hops, then single points of the smaller cell in PET-OMat (53 atoms, at least 5 paths, minima and saddles relaxed again with 323 atoms): 2.6 min on 16 vCPUs (AMD EPYC).", "The learned potential PET-MAD, finite-difference Hessian to precondition DFT's steps, 5 runs (53 atoms): 32 to 43 s each on 4 vCPUs (AMD EPYC), summing to 3.2 min.", "r²SCAN single point, 17 runs (53 atoms, 5×5×5 k-mesh): 67 s to 3.0 min each on 16 vCPUs (AMD EPYC), summing to 38 min.", "Together these used 11 vCPU-hours."]}}